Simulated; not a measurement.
{"material": "amorphous Al₅₃Ti₄₇ oxide", "nominal_atomic_percent": {"Al": 19.38, "O": 63.44, "Ti": 17.18}, "how_its_cells_were_made": "The learned potential PET-MAD-S 1.6 cooled 6 melts of about 101 atoms (starting temperature 2900 to 3500 K) at 64 to 76 K/ps, with its pressure corrected to DFT's, to 45% of their starting temperature, and then to 300 K in a few ps. VASP, in r²SCAN+rVV10 without spin, then relaxed each glass's atoms and volume at 0 K. Springs kept the hot anions from pairing. So fast a quench leaves more disorder than a real glass has, and the composition may really crystallise or unmix.", "cell": "Number 2 of 6. One cell's values scatter about the glass's.", "atoms_in_the_cell": {"Al": 20, "O": 66, "Ti": 18}, "structure": {"method": "A learned potential's quench, last relaxed in r²SCAN+rVV10 by our DFT code.", "cubic_cell_side_angstrom": 10.433, "positions_angstrom": {"Al": [[7.78, 2.3, 10.07], [2.96, 1.22, 0.79], [0.98, 5.6, 6.48], [10.28, 8.22, 4.27], [8.74, 2.53, 5.21], [2.45, 9.84, 4.71], [9.66, 3.69, 8.19], [10.03, 7.39, 1.33], [1.41, 8.98, 7.04], [4.71, 8.84, 6.4], [8.92, 3.21, 2.4], [3.66, 6.07, 0.26], [1.38, 9.48, 10.27], [3.86, 8.9, 1.97], [0.11, 1.72, 10.37], [6.48, 0.41, 4.77], [6.93, 3.82, 7.7], [7.99, 5.31, 0.19], [3.06, 6.56, 7.95], [6.18, 7.77, 1.04]], "O": [[9.51, 1.82, 3.52], [2.68, 9.85, 0.99], [2.6, 3.39, 2.97], [0.19, 9.51, 2.95], [1.06, 8.96, 5.3], [10.18, 5.41, 7.87], [7.77, 10.25, 8.14], [2.32, 5.54, 1.35], [5.76, 6.05, 4.93], [6.61, 6.79, 2.48], [1.81, 1.05, 4.35], [8.69, 8.68, 4.92], [0.57, 4.21, 5.29], [10.21, 10.31, 10.35], [2.79, 5.33, 6.65], [8.31, 3.81, 4.05], [6.47, 2.4, 8.75], [4.25, 1.38, 2.13], [5.26, 9.01, 8.06], [4.88, 4.76, 0.07], [2.22, 9.38, 8.69], [7.19, 7.48, 7.09], [1.89, 1.25, 9.56], [5.93, 5.35, 7.79], [8.15, 4.11, 9.31], [4.38, 7.14, 6.75], [4.94, 1.35, 4.87], [5.58, 9.43, 1.71], [6.93, 0.88, 3.13], [5.99, 9.18, 5.23], [7.77, 1.11, 5.75], [3.12, 9.55, 6.37], [9.27, 8.02, 8.89], [1.22, 1.61, 1.51], [9.4, 1.92, 8.81], [5.74, 3.54, 6.31], [7.33, 0.51, 0.04], [2.35, 5.42, 9.25], [10.22, 6.93, 2.96], [8.57, 8.39, 1.09], [4.2, 6.99, 9.21], [10.21, 1.76, 5.98], [7.82, 4.57, 1.77], [3.11, 3.02, 0.37], [0.66, 3.5, 10.19], [3.43, 9.04, 3.6], [6.58, 8.75, 9.87], [9.61, 6.03, 0.21], [4.94, 0.74, 7.43], [9.07, 2.3, 0.89], [0.91, 7.82, 0.18], [8.17, 6.13, 4.48], [6.31, 2.57, 0.8], [2.54, 1.47, 6.92], [3.31, 3.24, 5.32], [4.35, 7.37, 1.24], [5.4, 3.94, 3.31], [6.78, 6.48, 10.2], [0.16, 6.61, 5.28], [10.42, 9.97, 7.45], [4.45, 0.82, 9.93], [3.89, 3.08, 8.34], [10.41, 4.27, 2.55], [1.01, 3.31, 7.63], [8.46, 3.5, 6.82], [1.42, 7.27, 7.6]], "Ti": [[1.6, 3.98, 1.58], [6.04, 0.8, 1.63], [4.93, 3.09, 10.06], [9.15, 0.69, 7.26], [1.43, 2.58, 5.84], [2.19, 3.6, 9.06], [6.0, 7.23, 8.57], [4.15, 2.72, 3.56], [3.18, 0.5, 8.36], [7.31, 7.66, 5.32], [8.52, 9.36, 10.04], [0.48, 0.81, 3.04], [4.43, 2.26, 6.46], [6.08, 0.06, 8.88], [9.85, 5.37, 4.08], [4.8, 5.3, 6.19], [0.04, 6.79, 9.11], [6.81, 5.26, 3.32]]}}, "density": {"method": "The volume that VASP's r²SCAN+rVV10 gave after the learned potential's quench.", "known_error": "It was 4% from the measured density (root mean square) in 45 oxide glasses and dense films.", "g_per_cm3": 3.59}, "thermal_conductivity": {"method": "Calculated by the harmonic theory of Allen and Feldman, in r²SCAN+rVV10 without spin, by our plane-wave PAW DFT code. That relaxed the cell's atoms again at its volume, to 0.003 eV/Å, and found its force constants by perturbation theory, at 500 eV and Γ. They were interpolated to 4×4×4 wavevectors, with the long-ranged forces of the Born charges. A mode's diffusivity sums its couplings to the others by the heat flux, and we gave that sum's delta function a Gaussian's standard deviation of 1.3 meV, which is four spacings of the lower half of the modes. The modes have Bose–Einstein statistics, and the structure is frozen at every temperature. Anharmonicity, the long free paths of sound waves, any electrons' heat and a film's interfaces are left out.", "known_error": "It usually reads low, and it failed its check on films. For about 55 bulk oxide glasses at room temperature, it gave a median 0.8 of the measured value, and 0.65 to 1.1 for eight in ten. About a quarter of those were measured as diffusivities, which we multiplied by our own heat capacities. For 19 oxide and nitride films the median was 0.8 too, but that range was 0.5 to 1.6, and it predicted the changes between one laboratory's films no better than assuming none. In–Zn and In–Ga–Zn oxides read 0.45 to 0.75, and no oxide of Hf or Zr could be checked. Other temperatures are nearly unchecked, and the cold values can be much lower still, as Si₃N₄'s was at 100 K.", "at_300_k_w_per_m_k": 1.33, "along_x_y_and_z_at_300_k_w_per_m_k": [1.32, 1.36, 1.31], "by_temperature_w_per_m_k": {"100 K": 0.526, "150 K": 0.82, "200 K": 1.04, "250 K": 1.21, "300 K": 1.33, "400 K": 1.48, "500 K": 1.57, "600 K": 1.62}}, "dielectric_response": {"method": "Perturbation theory in r²SCAN+rVV10 by our DFT code, on a shifted 2×2×2 mesh, with the ions' part from the harmonic modes at Γ. One soft mode can dominate that part in a cell.", "known_error": "These weren't themselves checked against measurements. In 356 oxide cells both constants were a median 2% above those of a method in VASP, whose static constant erred by about 25% against measured oxides. That one was 1.6 to 1.8 times too high for five of nine films with much La or Zr, and only 0.4 to 0.6 of the four highest measured constants, those of Nb₂O₅, SrTa₂O₆, LaLuO₃ and a bismuth borate.", "electronic_dielectric_constant": 4.13, "static_dielectric_constant": 18.0, "mean_born_charges_e": {"Al": 3.1, "O": -2.21, "Ti": 4.67}}, "run_times": ["r²SCAN+rVV10 relaxation, perturbation theory with a field and Allen–Feldman sums in our DFT code (104 atoms): 516 s on 16 vCPUs (AMD EPYC)."]}